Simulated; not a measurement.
{"formula": "YBi3Cr4O12", "space_group": "Pm", "property": "piezoelectric response", "method": {"name": "r²SCAN+U (U = 1 eV on Cr), from the Berry phases and stresses of strained cells, the Born charges and the vibrations at Γ, at 0 K, with those charges from Berry phases, and with the electronic permittivity in HSE06, in its magnetic order", "program": "dft", "known_error": "In our tests of r²SCAN on three crystals like wurtzite, d₃₃ was 2 to 20% from the measured one, and a soft crystal's coefficients, or those whose electrons' and atoms' parts largely cancel, can be much further off; none of those tests was on a magnet."}, "notes": ["Perturbation theory here doesn't take r²SCAN with spin, so the electronic permittivity, on which k² and g rest in part, is HSE06's. In our tests HSE06's electronic permittivity was 5% below the measured one in MnO, and 7 to 25% below PBEsol+U's in four oxides.", "The coefficients are the independent ones of one domain, in Voigt's notation, with x along a and y in the plane of a and b. e is for a held strain, and d for a free crystal. Both change sign in the inverted crystal.", "The values leave out spin–orbit coupling.", "The remaining notes are on the crystal's structure and ground state.", "In our tests on oxides, the gap in r²SCAN with a U missed measured ones by 0.5 eV on average, and was about as often too wide as too narrow.", "With spin–orbit coupling a gap in r²SCAN+U is usually too narrow, so it needn't be nearer the real one than the gap without.", "r²SCAN+U can choose the wrong magnetic order, or give one to a crystal that really has none."], "structure": {"cell": {"a": 5.367, "b": 7.697, "c": 5.566, "beta": 90.03}, "sites": [["Y", "1a", -0.0003, 0, 0.0013], ["Bi", "1a", 0.4752, 0, 0.5101], ["Bi", "1b", 0.4964, 0.5, 0.6098], ["Bi", "1b", 0.9783, 0.5, 0.1077], ["Cr", "2c", 0.4846, 0.2467, 0.063], ["Cr", "2c", 0.9847, 0.2476, 0.5616], ["O", "1a", 0.5868, 0, 0.0862], ["O", "1a", 0.8948, 0, 0.5967], ["O", "1b", 0.076, 0.5, 0.538], ["O", "1b", 0.3952, 0.5, 0.0406], ["O", "2c", 0.1788, 0.1987, 0.2603], ["O", "2c", 0.2771, 0.1983, 0.7732], ["O", "2c", 0.6796, 0.292, 0.3636], ["O", "2c", 0.7885, 0.2893, 0.8621]], "relaxed_in": "r²SCAN+U (U = 1 eV on Cr)", "starting_structure": "a guess, made by putting other elements into another crystal's structure, and relaxing or resizing it with learned potentials"}, "values": {"largest_longitudinal_e_C_per_m2": 0.87, "largest_longitudinal_d_pC_per_N": 4.1, "largest_shear_d_pC_per_N": 9.9, "size_of_hydrostatic_d_pC_per_N": 1.2, "largest_longitudinal_g_mV_m_per_N": 9.6, "largest_thickness_coupling_k2_percent": 0.5, "largest_shear_thickness_coupling_k2_percent": 1.2, "largest_clamped_film_e31f_C_per_m2": 0.93, "largest_harvesting_figure_GPa": 1.9, "e_C_per_m2": {"e11": -0.17, "e12": -0.06, "e13": 0.57, "e15": -0.33, "e24": -0.49, "e26": 0.76, "e31": -0.14, "e32": -0.27, "e33": -0.12, "e35": 0.1}, "d_pC_per_N": {"d11": -2.0, "d12": -0.7, "d13": 3.4, "d15": -3.1, "d24": -4.7, "d26": 8.7, "d31": -0.2, "d32": -0.7, "d33": 0.0, "d35": 0.9}, "elastic_constants_GPa": {"C11": 307, "C12": 129, "C13": 158, "C22": 336, "C23": 125, "C33": 285, "C44": 105, "C55": 103, "C66": 87.2, "C15": 3.7, "C25": -1.0, "C35": -0.5, "C46": -0.1}}, "ground_state": {"method": "r²SCAN+U", "program": "dft", "energy_above_hull_meV_per_atom": 19, "magnetic_order": "antiferromagnetic"}, "notes_on_the_results": {"notes": ["The longitudinal e is largest in size along (x, y, z) = (−0.47, 0.73, 0.50), at −0.87 C/m². Of that, 0.00 comes from the electrons with the atoms held, and −0.87 from the atoms' shifts.", "A plate's most nearly longitudinal thickness vibration has a coupling k² of up to 0.5%, with the plate's normal along (x, y, z) = (−0.51, 0.66, 0.55). Along it, the static permittivity with the cell held is 46.4, and the stiffness against stretching is 326 GPa. A shear thickness vibration's k² is up to 1.2%, with the normal along (x, y, z) = (0.15, 0.95, 0.27). Its motion is along (x, y, z) = (0.98, −0.09, −0.16), with an e of 0.73 C/m² in size and a stiffness at zero field of 88.9 GPa. The static permittivity along that normal is 57.8.", "In a film that its substrate holds in the plane, the transverse coefficient e₃₁,f, which is the charge on its faces for a stretch in the plane, is up to 0.93 C/m² in size, with the film's normal along (x, y, z) = (−0.53, 0.81, 0.25). With that normal, e₃₁,f is +0.93 C/m² for a stretch along (x, y, z) = (0.81, 0.57, −0.13), against +0.15 for one across that. Of the +0.93, +0.03 comes from the electrons with the atoms held, and +0.90 from the atoms' shifts. The harvesting figure e₃₁,f²/ε is up to 1.9 GPa, with the normal along (x, y, z) = (−0.55, 0.78, 0.31), where e₃₁,f is 0.92 C/m² in size and the film's relative permittivity is 51.3.", "In size, the largest longitudinal d is 4.1 pC/N, along (x, y, z) = (−0.46, 0.76, 0.46). The largest voltage coefficient g of a plate with electrodes on its faces, which is d over the free crystal's permittivity, both along its normal, is 9.6 mV m/N, along (x, y, z) = (−0.50, 0.64, 0.58). The largest shear coefficient of any cut is 9.9 pC/N in size, with the field along b, and the shear in a plane that contains the field. The hydrostatic coefficient, which is the polarisation that an equal pressure on all sides gives, is 1.2 pC/N in size.", "For comparison, the crystal was relaxed again and calculated wholly in PBEsol, with a U of 2.8 eV on Cr. Its volume there is 1.0% smaller. Its gap on the k-mesh is then 2.27 eV. That gives a largest longitudinal e of 0.63 C/m² and d of 3.2 pC/N. That relaxation, and any run in PBEsol with phonons or Berry phases, count in this record's times, but not in its values."]}, "run_times": {"this_property": ["r²SCAN+U finite-difference Γ-point phonons with their ground state (20 atoms, 72 k-points, spin-polarised): 12 min on 16 vCPUs (AMD EPYC).", "r²SCAN+U single point with Berry-phase polarisation, 78 runs (20 atoms, spin-polarised): from 16 s (100 k-points) to 2.5 min (144 k-points) on 16 vCPUs, summing to 70 min.", "HSE06 single point (20 atoms, 24 k-points, spin-polarised): 77 s on 16 vCPUs (Intel Xeon).", "HSE06 DFPT permittivity and Born charges with their ground state (20 atoms, 24 k-points, further k-points of its own for the field's response, spin-polarised): 13 min on 32 vCPUs (Intel Xeon).", "PBEsol+U single point (20 atoms, 36 k-points, spin-polarised): 46 s on 4 vCPUs (Intel Xeon).", "PBEsol+U single point (20 atoms, 180 k-points, spin-polarised): 45 s on 16 vCPUs (Intel Xeon).", "PBEsol+U relaxation (20 atoms, 36 k-points, spin-polarised, 6 steps): 11 s on 16 vCPUs (AMD EPYC).", "PBEsol+U single point with band energies, 3 runs (20 atoms, 180 k-points, spin-polarised): from 25 s (bands at 98 k-points) to 54 s (bands at 30 k-points) on 16 vCPUs, summing to 1.9 min.", "PBEsol+U DFPT Γ-point phonons, permittivity and Born charges with their ground state (20 atoms, 72 k-points, further k-points of its own for the field's response, spin-polarised): 6.6 min on 16 vCPUs (Intel Xeon).", "PBEsol+U single point with Berry-phase polarisation, 9 runs (20 atoms, 100 k-points, spin-polarised): 12 to 68 s each on 16 vCPUs, summing to 5.2 min.", "Together these used 33 vCPU-hours."]}}